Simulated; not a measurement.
{"material": "amorphous SiO₂/largely crystalline HfO₂ with an oxide layer of 75% P and 25% Pr", "family": "dipole layers between amorphous silica and largely crystalline hafnia", "design": {"dopant": "P", "codopant": "Pr", "share": 25}, "added_cations_1e14_per_cm2": {"P": 5.44, "Pr": 1.81}, "method": "Learned potentials made this structure. NEP89 quenched the two films, and PET-MAD relaxed them, and then, with every mass set to 25 u, melted the middle of the stack at 5000 K, held it at 3200 K for 4.5 ps, cooled it to 1400 K in 9 ps and then to 100 K, and relaxed it. r²SCAN in our DFT code at 500 eV (PAW, Γ point, dipole correction) then relaxed it for up to 12 steps, towards 0.12 eV/Å. Atoms tagged 0 stayed where the potentials put them, and those tagged 2 moved as one body. The undoped stacks' and crystalline oxides' values were calculated beforehand in our DFT code, with the same PAW files. A threshold shift is the vacuum step of a blank, which is the same stack with a layer of HfO₂, less this stack's. The learned potential is poor for open 4f shells, so it melted La in place of Pr, and only the DFT relaxation tells the two apart. There Pr is trivalent, with its 4f electrons held in the core, so their levels are left out of the gap. In trials with P alone, no chain of bonds joined the silica to the hafnia in 3 of 16 cells. The shift of such a cell is that of two separate faces with the oxide between them, and not of a bonded gate stack.", "check_against_measurements": "This method missed its check: for six elements, differences between mean shifts were 0.32 V off, where 0.25 was allowed and predicting no change gives 0.44. That supports a large change's direction, and not its size. The other quantities are unchecked. No measured shift was compared for P. No measured shift was compared for Pr.", "limits": "There is no silicon channel, gate metal or fixed charge, and the layer was put at the interface by hand. The potentials have no explicit long-range electrostatics. PET-MAD's energies favour large dipoles more than r²SCAN's do, so it probably exaggerates differences between layers. The slab's free faces can set its gap. The melt's height is fixed by an assumed volume for each oxide, which the added thickness mostly repeats.", "note": "This is one small glass. Its step scatters from glass to glass by 0.6 to 1.2 V, depending on the layer, so only the mean of many is a prediction. A state's shares are as our DFT code divides it among the atoms, and another division would give other shares.", "caution": "Some of these results are doubtful; see the notes after them.", "zero_of_the_shifts": "The blank only adds HfO₂ to HfO₂, which should shift nothing, yet its vacuum step lies 0.26 ± 0.05 V from that of the stack with no layer, for an unknown cause. So the zero of these shifts is unsure by about that much, and those from the blank were mostly more negative than the measured ones.", "threshold_shift_of_all_cells_V": {"mean": -0.481, "standard_error": 0.098, "cells": 127, "mean_from_the_stack_with_no_layer": -0.208}, "r2SCAN": {"vacuum_step_hafnia_less_silica_eV": -2.467, "slab_gap_eV": 3.527, "highest_filled_state_shares": {"O": 0.96, "Si": 0.04, "Hf": 0.0, "P": 0.0, "Pr": 0.0}, "lowest_empty_state_shares": {"O": 0.4, "Si": 0.0, "Hf": 0.6, "P": 0.0, "Pr": 0.0}, "threshold_shift_V": 1.441, "largest_force_left_eV_per_angstrom": 0.071, "dopants": {"P": {"effective_coordination_number": 3.89, "oxygen_bond_angstrom": 1.536, "share_of_its_oxygens_on_Si": 0.14, "share_of_its_oxygens_on_Hf": 0.5}, "Pr": {"effective_coordination_number": 5.41, "oxygen_bond_angstrom": 2.413, "share_of_its_oxygens_on_Si": 0.08, "share_of_its_oxygens_on_Hf": 0.5}}, "Si_O_Si_bridges": 46, "oxygens_on_one_Si": 4, "O_O_bonds": 0}, "structure_from_the_learned_potentials": {"cell_angstrom": [10.5, 10.5, 30.0], "elements": "O Si O Si O O O O O O Si O Si O O O O Si O Si O O O Si O O Si O O O O Si Si Si O O Si O Si O O O O O O O Si Si Si O Si O Si Si O Si O O O O Si O Si Si O O O O O O Si O O Hf O O O O O O O Hf O O Hf O O Hf Hf Hf Hf O O O O O Hf O O O O O Hf O Hf Hf Hf O Hf O Hf Hf O O O Hf O Hf Hf O O O O Hf O O O O O O Hf O O Hf O O Hf O O Hf Hf O O O O O O P O O O O O O O O P O O O O P P O Pr P O O P Pr", "tags": "10001100010110110101101110011001111100011100111000100111100001000000010011211212221112221112221121211221212112211211211221221222211222112112221111111111111111111111111111", "positions_angstrom": [[1.256, 3.176, 10.228], [8.499, 0.38, 6.364], [6.005, 5.307, 7.956], [9.253, 5.872, 6.899], [7.947, 4.772, 12.21], [6.953, 3.813, 9.879], [2.183, 1.842, 8.145], [8.112, 10.235, 7.807], [0.698, 2.908, 6.224], [5.766, 9.017, 9.079], [9.8, 2.844, 7.071], [9.365, 6.473, 10.828], [1.011, 1.881, 9.264], [5.594, 0.103, 7.338], [2.522, 2.84, 12.586], [9.2, 0.592, 10.94], [1.512, 9.627, 7.813], [6.946, 8.6, 11.656], [10.091, 1.973, 8.408], [9.121, 7.606, 9.673], [4.323, 4.045, 9.587], [7.318, 10.379, 5.352], [6.808, 0.837, 9.8], [4.312, 5.116, 10.812], [7.215, 10.11, 12.18], [7.854, 5.862, 6.067], [1.434, 7.113, 6.05], [7.998, 4.546, 16.179], [3.153, 8.472, 9.698], [1.994, 0.681, 5.784], [9.397, 4.352, 7.438], [10.485, 10.059, 10.822], [0.077, 4.965, 13.864], [1.749, 3.874, 11.589], [2.795, 5.102, 11.368], [5.321, 8.538, 11.522], [5.011, 2.874, 6.149], [5.503, 6.865, 5.849], [4.252, 7.87, 5.857], [7.77, 8.341, 10.243], [9.836, 3.775, 14.665], [1.09, 0.554, 10.157], [9.069, 6.907, 8.162], [4.816, 9.271, 5.141], [10.212, 8.806, 9.765], [4.767, 6.529, 10.163], [6.865, 3.806, 11.515], [2.5, 8.381, 8.205], [2.096, 2.129, 6.54], [8.59, 2.023, 6.342], [4.751, 8.175, 10.032], [5.71, 4.23, 5.568], [5.738, 3.947, 8.832], [8.618, 6.246, 12.266], [7.535, 7.418, 12.598], [7.635, 0.86, 11.223], [9.646, 6.228, 13.527], [1.685, 7.072, 7.669], [0.053, 6.23, 5.931], [9.991, 10.393, 6.058], [1.025, 9.971, 6.283], [5.402, 4.48, 11.869], [6.66, 10.376, 8.519], [6.28, 5.552, 6.355], [3.852, 8.416, 7.323], [5.303, 1.534, 5.267], [3.381, 3.003, 6.115], [5.571, 2.79, 7.694], [1.128, 8.597, 5.455], [0.484, 4.404, 12.411], [5.718, 0.02, 5.714], [2.946, 6.941, 5.364], [1.204, 0.464, 21.142], [8.268, 9.211, 19.168], [6.385, 9.249, 23.039], [2.539, 3.169, 19.997], [4.886, 9.074, 17.383], [6.383, 4.002, 23.041], [9.132, 2.436, 16.751], [8.136, 3.676, 24.852], [8.135, 8.927, 24.852], [4.633, 5.116, 23.334], [8.366, 7.785, 20.66], [2.867, 8.225, 19.179], [9.699, 1.404, 20.686], [9.884, 9.25, 23.036], [1.142, 1.234, 24.799], [8.134, 10.365, 23.326], [1.166, 4.342, 19.072], [3.077, 1.475, 20.779], [7.831, 0.746, 16.154], [9.887, 1.275, 22.845], [4.636, 1.234, 24.798], [2.881, 4.003, 23.041], [6.416, 8.375, 19.34], [5.419, 0.866, 18.889], [4.635, 10.364, 23.327], [4.686, 0.046, 21.182], [1.132, 3.674, 24.859], [10.011, 5.54, 19.0], [6.174, 5.308, 19.227], [6.384, 6.526, 22.85], [2.884, 7.78, 24.431], [8.13, 5.352, 21.208], [2.884, 2.527, 24.426], [4.419, 4.288, 19.572], [9.884, 2.529, 24.427], [2.903, 5.558, 19.149], [1.316, 9.564, 19.392], [1.13, 8.927, 24.853], [1.134, 5.114, 23.334], [9.865, 6.479, 20.776], [0.371, 8.061, 15.574], [2.887, 1.28, 22.839], [7.997, 0.051, 21.125], [2.802, 6.838, 20.716], [4.63, 3.674, 24.855], [6.441, 6.735, 20.687], [4.566, 9.264, 19.385], [9.887, 3.999, 23.04], [8.127, 1.237, 24.796], [10.39, 2.86, 19.552], [1.14, 6.486, 24.803], [1.133, 10.366, 23.326], [4.616, 7.822, 20.901], [2.889, 6.53, 22.847], [2.883, 9.254, 23.044], [9.884, 6.526, 22.849], [8.136, 6.486, 24.805], [1.154, 5.35, 21.15], [6.376, 1.355, 20.749], [6.382, 1.276, 22.84], [4.635, 8.924, 24.852], [6.385, 7.778, 24.431], [9.436, 10.033, 15.89], [7.913, 2.482, 20.278], [9.884, 7.782, 24.428], [4.538, 5.389, 21.257], [4.88, 2.693, 20.817], [6.382, 2.529, 24.424], [8.136, 5.116, 23.332], [4.634, 6.483, 24.809], [7.68, 0.128, 17.998], [0.886, 7.944, 20.633], [4.293, 0.844, 16.619], [6.437, 2.175, 17.021], [1.382, 5.312, 14.77], [10.26, 8.934, 16.63], [9.934, 10.378, 19.456], [3.285, 0.962, 13.987], [4.319, 2.941, 17.988], [7.217, 2.27, 11.914], [2.526, 3.101, 15.1], [0.506, 9.465, 12.203], [7.826, 2.323, 14.744], [0.929, 9.622, 17.399], [4.797, 9.846, 16.082], [3.81, 9.247, 15.154], [0.887, 1.465, 14.024], [3.526, 5.214, 16.107], [1.388, 4.179, 17.051], [5.127, 1.73, 17.608], [8.645, 3.331, 15.555], [2.933, 0.248, 19.221], [8.198, 4.074, 18.525], [2.279, 4.52, 15.822], [9.36, 8.262, 17.715], [6.192, 10.168, 15.522], [2.273, 2.056, 13.925], [1.63, 9.624, 14.116]]}, "structure_after_r2SCAN": {"cell_angstrom": [10.5, 10.5, 30.0], "elements": "O Si O Si O O O O O O Si O Si O O O O Si O Si O O O Si O O Si O O O O Si Si Si O O Si O Si O O O O O O O Si Si Si O Si O Si Si O Si O O O O Si O Si Si O O O O O O Si O O Hf O O O O O O O Hf O O Hf O O Hf Hf Hf Hf O O O O O Hf O O O O O Hf O Hf Hf Hf O Hf O Hf Hf O O O Hf O Hf Hf O O O O Hf O O O O O O Hf O O Hf O O Hf O O Hf Hf O O O O O O P O O O O O O O O P O O O O P P O Pr P O O P Pr", "tags": "10001100010110110101101110011001111100011100111000100111100001000000010011211212221112221112221121211221212112211211211221221222211222112112221111111111111111111111111111", "positions_angstrom": [[1.256, 3.191, 10.193], [8.499, 0.38, 6.364], [6.005, 5.307, 7.956], [9.253, 5.872, 6.899], [7.955, 4.768, 12.172], [6.956, 3.808, 9.869], [2.183, 1.842, 8.145], [8.112, 10.235, 7.807], [0.698, 2.908, 6.224], [5.78, 9.002, 9.065], [9.8, 2.844, 7.071], [9.416, 6.487, 10.838], [1.01, 1.881, 9.254], [5.594, 0.103, 7.338], [2.563, 2.752, 12.499], [9.186, 0.6, 10.912], [1.512, 9.627, 7.813], [6.979, 8.581, 11.659], [10.091, 1.973, 8.408], [9.136, 7.601, 9.667], [4.324, 4.043, 9.591], [7.318, 10.379, 5.352], [6.784, 0.824, 9.808], [4.307, 5.109, 10.817], [7.239, 10.098, 12.184], [7.854, 5.862, 6.067], [1.434, 7.113, 6.05], [7.76, 4.28, 16.065], [3.163, 8.468, 9.699], [1.994, 0.681, 5.784], [9.397, 4.352, 7.438], [10.462, 10.062, 10.779], [0.031, 4.82, 13.866], [1.763, 3.833, 11.569], [2.792, 5.08, 11.391], [5.359, 8.512, 11.51], [5.011, 2.874, 6.149], [5.503, 6.865, 5.849], [4.252, 7.87, 5.857], [7.779, 8.315, 10.243], [9.702, 3.656, 14.627], [1.083, 0.562, 10.16], [9.069, 6.907, 8.162], [4.816, 9.271, 5.141], [10.203, 8.819, 9.717], [4.757, 6.52, 10.165], [6.862, 3.802, 11.5], [2.5, 8.381, 8.205], [2.096, 2.129, 6.54], [8.59, 2.023, 6.342], [4.766, 8.167, 10.022], [5.71, 4.23, 5.568], [5.738, 3.947, 8.832], [8.65, 6.226, 12.259], [7.59, 7.414, 12.612], [7.625, 0.856, 11.214], [9.665, 6.128, 13.531], [1.685, 7.072, 7.669], [0.053, 6.23, 5.931], [9.991, 10.393, 6.058], [1.025, 9.971, 6.283], [5.405, 4.473, 11.867], [6.66, 10.376, 8.519], [6.28, 5.552, 6.355], [3.852, 8.416, 7.323], [5.303, 1.534, 5.267], [3.381, 3.003, 6.115], [5.571, 2.79, 7.694], [1.128, 8.597, 5.455], [0.488, 4.275, 12.429], [5.718, 0.02, 5.714], [2.946, 6.941, 5.364], [0.96, 0.12, 20.965], [8.026, 8.833, 18.861], [6.121, 8.924, 22.865], [2.306, 2.826, 19.828], [4.675, 8.708, 17.164], [6.118, 3.677, 22.866], [8.964, 2.209, 16.64], [7.871, 3.351, 24.677], [7.871, 8.602, 24.678], [4.369, 4.791, 23.16], [8.14, 7.438, 20.401], [2.615, 7.891, 18.997], [9.423, 1.02, 20.51], [9.619, 8.925, 22.862], [0.877, 0.908, 24.625], [7.869, 10.04, 23.152], [0.91, 3.975, 18.928], [2.84, 1.134, 20.603], [7.684, 0.484, 15.914], [9.623, 0.95, 22.671], [4.371, 0.908, 24.624], [2.617, 3.678, 22.867], [6.177, 8.032, 19.138], [5.264, 0.469, 18.694], [4.371, 10.038, 23.153], [4.432, -0.3, 21.003], [0.868, 3.348, 24.685], [9.762, 5.188, 18.825], [5.937, 4.959, 19.057], [6.12, 6.201, 22.675], [2.619, 7.454, 24.257], [7.878, 5.017, 21.033], [2.619, 2.202, 24.252], [4.165, 3.959, 19.379], [9.62, 2.204, 24.253], [2.631, 5.22, 19.006], [1.084, 9.234, 19.236], [0.865, 8.602, 24.679], [0.87, 4.789, 23.16], [9.622, 6.14, 20.597], [0.329, 7.869, 15.381], [2.622, 0.955, 22.665], [7.727, -0.291, 20.982], [2.552, 6.502, 20.538], [4.366, 3.349, 24.681], [6.203, 6.397, 20.491], [4.325, 8.911, 19.171], [9.623, 3.674, 22.866], [7.863, 0.912, 24.622], [10.135, 2.496, 19.416], [0.876, 6.161, 24.629], [0.868, 10.041, 23.152], [4.377, 7.478, 20.698], [2.624, 6.204, 22.672], [2.618, 8.929, 22.87], [9.619, 6.2, 22.675], [7.872, 6.16, 24.63], [0.892, 4.996, 20.991], [6.124, 0.997, 20.582], [6.118, 0.951, 22.666], [4.371, 8.598, 24.678], [6.121, 7.452, 24.257], [9.322, 9.8, 15.625], [7.652, 2.097, 20.053], [9.62, 7.457, 24.254], [4.284, 5.041, 21.079], [4.643, 2.345, 20.613], [6.118, 2.203, 24.25], [7.872, 4.79, 23.157], [4.37, 6.158, 24.634], [7.584, -0.167, 17.75], [0.649, 7.588, 20.463], [4.137, 0.491, 16.437], [6.259, 1.847, 16.835], [1.338, 5.087, 14.806], [10.116, 8.697, 16.397], [9.669, 9.94, 19.358], [3.306, 0.817, 13.83], [4.138, 2.551, 17.85], [7.201, 2.266, 11.898], [2.702, 2.984, 14.999], [0.439, 9.426, 12.156], [7.753, 2.101, 14.583], [0.705, 9.417, 17.252], [4.652, 9.512, 15.876], [3.684, 8.965, 14.898], [0.936, 1.452, 14.015], [3.412, 5.024, 16.281], [1.288, 3.767, 16.948], [4.964, 1.366, 17.434], [8.502, 3.122, 15.446], [2.708, -0.087, 19.049], [7.954, 3.749, 18.388], [2.243, 4.282, 15.827], [9.171, 7.968, 17.408], [6.066, 9.835, 15.363], [2.351, 1.958, 13.829], [1.506, 9.611, 14.072]]}, "notes_on_the_results": {"known_limit": "Where our DFT code holds a lanthanide's 4f shell in the core, it uses pslibrary's PAW files with an added f projector. That projector was set by agreement with VASP, so a repeat in VASP isn't wholly independent. "}, "run_times": ["melt and quench of 2 cells with the learned potential PET-MAD, 64 runs (170 atoms): 2,153 to 7,219 s each on 4 vCPUs (AMD EPYC, Intel Xeon).", "r²SCAN relaxation in our DFT code, 128 runs (170 atoms): 154 to 1,458 s each on 16 vCPUs (AMD EPYC, Intel Xeon).", "HSE06 single point in our DFT code, 4 runs (170 atoms): 589 to 889 s each on 16 vCPUs (AMD EPYC, Intel Xeon)."]}